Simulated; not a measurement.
{"material": "amorphous Ge₃₅Te₄₄Se₂₁", "nominal_atomic_percent": {"Ge": 35.0, "Se": 21.0, "Te": 44.0}, "how_its_cells_were_made": "A learned potential (a NEP) cooled 6 melts of about 100 atoms (starting temperature 1200 K) at 0.7 K/ps, under 0.3 GPa, and another, PET-MAD, annealed them. VASP, in r²SCAN+rVV10 without spin, then relaxed each glass's atoms and volume at 0 K. The melts were cooled under a load, which was chosen to bring six trial glasses near their measured densities. So fast a quench leaves more disorder than a real glass has, and the composition may really crystallise or unmix.", "cell": "Number 3 of 6. One cell's values scatter about the glass's.", "atoms_in_the_cell": {"Ge": 35, "Se": 21, "Te": 44}, "structure": {"method": "A learned potential's quench, last relaxed in r²SCAN+rVV10 by our DFT code.", "cubic_cell_side_angstrom": 14.674, "positions_angstrom": {"Ge": [[8.57, 5.39, 9.91], [7.36, 14.5, 6.28], [8.68, 11.3, 4.34], [1.11, 5.87, 3.85], [10.7, 3.04, 5.13], [13.94, 13.39, 11.61], [4.45, 1.95, 13.08], [4.22, 13.87, 8.55], [8.93, 14.52, 0.65], [5.3, 6.47, 4.61], [14.65, 5.92, 12.24], [6.04, 14.64, 12.52], [2.99, 7.11, 7.73], [8.36, 9.1, 9.31], [1.57, 13.36, 5.33], [1.52, 10.96, 2.33], [12.89, 12.51, 7.92], [7.41, 11.4, 2.16], [6.64, 2.22, 9.18], [14.59, 2.05, 13.49], [9.94, 8.36, 2.53], [5.98, 10.7, 11.36], [5.39, 11.86, 4.95], [4.23, 4.36, 1.65], [7.36, 6.04, 2.06], [7.29, 2.94, 0.12], [13.26, 7.98, 12.12], [8.49, 2.66, 12.39], [11.01, 3.07, 1.0], [14.09, 6.9, 8.64], [11.23, 14.17, 3.17], [0.9, 8.36, 14.64], [13.78, 13.04, 0.03], [2.77, 8.23, 11.16], [12.81, 1.68, 7.5]], "Se": [[6.67, 13.39, 8.23], [10.25, 12.69, 1.38], [9.11, 6.43, 3.76], [6.51, 4.27, 10.4], [8.47, 7.46, 11.07], [4.66, 8.05, 6.34], [7.13, 10.58, 6.0], [4.3, 4.35, 5.41], [0.03, 9.68, 12.76], [3.89, 6.44, 9.76], [2.14, 6.61, 13.1], [10.64, 9.94, 4.19], [5.16, 10.76, 2.88], [14.37, 7.74, 3.89], [11.44, 10.76, 7.4], [1.0, 13.17, 13.25], [1.07, 8.53, 7.99], [6.08, 9.86, 9.14], [12.58, 1.42, 5.16], [2.49, 2.76, 1.54], [5.75, 14.21, 4.54]], "Te": [[4.17, 0.9, 0.82], [2.09, 2.02, 11.96], [1.6, 9.52, 4.59], [13.78, 12.53, 5.47], [9.72, 13.41, 5.52], [14.45, 3.72, 3.18], [4.99, 8.75, 12.75], [1.95, 1.17, 5.91], [2.26, 13.42, 2.87], [9.41, 8.16, 7.13], [13.76, 0.8, 1.05], [13.53, 4.38, 14.01], [0.61, 1.32, 8.29], [11.53, 4.06, 7.71], [7.97, 0.55, 10.77], [5.23, 4.51, 13.83], [8.31, 11.21, 12.32], [3.2, 11.48, 6.38], [0.26, 4.81, 9.93], [2.03, 5.01, 6.32], [7.95, 2.32, 6.85], [11.36, 14.52, 8.75], [4.37, 12.93, 11.25], [11.97, 12.37, 12.95], [0.13, 12.0, 9.61], [13.26, 1.28, 11.3], [11.87, 4.82, 3.36], [13.1, 5.95, 6.38], [10.38, 1.08, 13.52], [11.01, 7.74, 13.39], [9.11, 4.91, 0.17], [12.29, 8.32, 9.78], [2.96, 10.09, 0.32], [8.17, 9.24, 0.85], [9.37, 1.55, 2.75], [4.11, 1.89, 9.16], [6.58, 13.22, 0.29], [6.39, 3.56, 2.93], [13.62, 11.24, 1.87], [9.81, 11.18, 9.88], [10.43, 3.83, 10.93], [12.14, 7.75, 1.23], [8.18, 5.75, 7.34], [3.28, 6.72, 2.54]]}}, "density": {"method": "The volume that VASP's r²SCAN+rVV10 gave after the learned potential's quench.", "known_error": "It was about 4% under the measured density in 32 chalcogenide glasses and films.", "g_per_cm3": 5.16}, "thermal_conductivity": {"method": "Calculated by the harmonic theory of Allen and Feldman, in r²SCAN+rVV10 without spin, by our plane-wave PAW DFT code. That relaxed the cell's atoms again at its volume, to 0.003 eV/Å, and found its force constants by perturbation theory, at 300 eV and Γ. They were interpolated to 4×4×4 wavevectors. The long-ranged forces of the Born charges are left out in this cell, where the filled and empty levels at that k-point, which may be a defect's, lie within 0.5 eV, and the levels there are smeared by 0.05 eV. A mode's diffusivity sums its couplings to the others by the heat flux, and we gave that sum's delta function a Gaussian's standard deviation of 0.33 meV, which is four spacings of the lower half of the modes. The modes have Bose–Einstein statistics, and the structure is frozen at every temperature. Anharmonicity, the long free paths of sound waves, any electrons' heat and a film's interfaces are left out.", "known_error": "It usually reads low, and it failed its check on changes. For about 35 chalcogenide glasses and films at room temperature, it gave a median of about 0.75 of the measured value, and 0.6 to 1.15 for eight in ten. Most bulk selenides read about 0.7, as did Ge₂Sb₂Te₅, the best-measured film, while one laboratory's films and two Te-rich glasses mostly read high. It followed the changes among bulk Ge–Ga–Se glasses, but among like tellurides it did worse than assuming none. Other temperatures are unchecked, and many such glasses soften or crystallise below 600 K.", "at_300_k_w_per_m_k": 0.148, "along_x_y_and_z_at_300_k_w_per_m_k": [0.132, 0.152, 0.161], "by_temperature_w_per_m_k": {"100 K": 0.138, "150 K": 0.144, "200 K": 0.146, "250 K": 0.148, "300 K": 0.148, "400 K": 0.149, "500 K": 0.149, "600 K": 0.149}}, "run_times": ["r²SCAN+rVV10 relaxation, perturbation theory and Allen–Feldman sums in our DFT code (100 atoms): 1,064 s on 16 vCPUs (AMD EPYC)."]}